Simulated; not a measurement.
{"formula": "C13H24ClNO", "space_group": "P-1", "property": "refractive index and optical absorption", "method": {"name": "r²SCAN+rVV10 by independent particles, moved to HSE06's gap, without excitons, local fields, phonons or spin–orbit coupling", "program": "dft", "known_error": "In our tests on three crystals of molecules or rare-gas atoms the refractive index was 6 to 9% too high, partly because their relaxed cells are denser than the measured ones."}, "notes": ["Local fields, which are strong in a molecule or a molecular ion, would lower the index most along its bonds, and can halve the birefringence, though they hardly changed a carbonate's.", "The onsets rest on HSE06's gap, which is too narrow in such crystals, and leave out excitons, which lower a real edge and so take back much of that error, or reverse it. In our two tests, that gap lay 0.3 and 0.4 eV above the measured edge of absorption.", "Coordinates of k are in the reciprocal axes of the conventional cell.", "The remaining notes are on the crystal's structure and ground state.", "In a crystal of molecules, the gap in r²SCAN+rVV10 was typically 35 to 45% narrower than by G₀W₀ in our tests."], "values": {"refractive_index_at_long_wavelengths": 1.65, "electronic_permittivity": 2.74, "refractive_index_at_589_nm": 1.68, "refractive_index_at_589_nm_by_polarisation": {"at 33° from b": 1.58, "at 36° from a": 1.71, "at 23° from c": 1.73}, "birefringence_at_long_wavelengths": 0.135, "birefringence_at_589_nm": 0.151, "abbe_number": 39, "onset_of_direct_absorption_at_1_per_μm_eV": 5.23, "onset_above_band_gap_eV": 0.04, "onset_of_direct_absorption_at_10_per_μm_eV": 5.85, "direct_absorption_at_589_nm_per_μm": 0, "efficiency_of_an_ideal_solar_cell_0.5_μm_thick_by_direct_absorption_percent": 0.0}, "structure": {"cell": {"a": 8.042, "b": 8.375, "c": 10.687, "alpha": 80.85, "beta": 78.66, "gamma": 69.06}, "sites": [["C", "2i", 0.0292, 0.3189, 0.3422], ["C", "2i", 0.0873, 0.1866, 0.9122], ["C", "2i", 0.1488, 0.1559, 0.0296], ["C", "2i", 0.1593, 0.3991, 0.2589], ["C", "2i", 0.1825, 0.2469, 0.8031], ["C", "2i", 0.3072, 0.1837, 0.0393], ["C", "2i", 0.3386, 0.277, 0.8122], ["C", "2i", 0.3342, 0.702, 0.8486], ["C", "2i", 0.3795, 0.1344, 0.1641], ["C", "2i", 0.4016, 0.2436, 0.9291], ["C", "2i", 0.4162, 0.3185, 0.4576], ["C", "2i", 0.4134, 0.1964, 0.3689], ["C", "2i", 0.4645, 0.3913, 0.1742], ["H", "2i", 0.0336, 0.8375, 0.0965], ["H", "2i", 0.0433, 0.194, 0.3151], ["H", "2i", 0.0405, 0.3034, 0.4437], ["H", "2i", 0.0773, 0.1051, 0.1143], ["H", "2i", 0.1073, 0.596, 0.6689], ["H", "2i", 0.0701, 0.0393, 0.6047], ["H", "2i", 0.1257, 0.4388, 0.162], ["H", "2i", 0.1356, 0.2659, 0.7116], ["H", "2i", 0.1585, 0.5126, 0.2973], ["H", "2i", 0.1887, 0.9125, 0.5043], ["H", "2i", 0.2693, 0.6073, 0.8903], ["H", "2i", 0.2856, 0.4178, 0.4802], ["H", "2i", 0.2806, 0.7634, 0.7601], ["H", "2i", 0.317, 0.0483, 0.2265], ["H", "2i", 0.2944, 0.7994, 0.9157], ["H", "2i", 0.3225, 0.1262, 0.4133], ["H", "2i", 0.4181, 0.3191, 0.7282], ["H", "2i", 0.4112, 0.4461, 0.0847], ["H", "2i", 0.4295, 0.4971, 0.2331], ["H", "2i", 0.4554, 0.2409, 0.5459], ["H", "2i", 0.4521, 0.8962, 0.653], ["H", "2i", 0.5168, 0.3806, 0.4208], ["H", "2i", 0.4696, 0.7433, 0.0685], ["H", "2i", 0.5241, 0.0669, 0.149], ["O", "2i", 0.1942, 0.9687, 0.5759], ["N", "2i", 0.3536, 0.2813, 0.2416], ["Cl", "2i", 0.2004, 0.8004, 0.3249]], "relaxed_in": "r²SCAN+rVV10", "starting_structure": "a measured one from the Crystallography Open Database"}, "ground_state": {"method": "r²SCAN+rVV10", "program": "dft", "energy_above_hull_meV_per_atom": 109, "magnetic_order": "none"}, "notes_on_the_results": {"notes": ["Every transition is moved up by 0.98 eV, which makes the least direct gap 5.21 eV, as in HSE06. That is also its band gap, to within 0.02 eV.", "The transition across r²SCAN+rVV10's least direct gap, at a point near k = (0.54, 0.25, 0.49), is weak: its Kane energy 2|p|²/m is 0.01 eV, as a mean over polarisations. The first transition at that point whose mean Kane energy is 1 eV or more lies 0.67 eV higher.", "Some polarisation reaches 1 per μm at 5.21 eV, and at 5.40 eV all of them do, a spread of 0.20 eV. The first polarisation lies at 27° from a and the last at 36° from b, 73° apart. In between, the strongest absorption falls back to 1.8 per μm, at 5.36 eV.", "Up to 12 eV, the mean ε₂, smoothed by 0.1 eV, has a peak of 3.9 at 6.1 eV.", "The remaining notes are on the crystal's structure and ground state.", "Its volume ends 5% smaller than in the measured structure from which it began. The calculation leaves out thermal and zero-point expansion."]}, "run_times": {"this_property": ["HSE06 single point with band energies (80 atoms, 12 k-points, bands at 10 k-points): 41 s on 32 vCPUs (Intel Xeon).", "r²SCAN+rVV10 single point with independent-particle optics (80 atoms, 36 k-points, 267 bands, k·p interpolation between the k-points): 77 s on 16 vCPUs (Intel Xeon).", "r²SCAN+rVV10 single point with independent-particle optics (80 atoms, 36 k-points, 1 k-point for the optics, 114 empty bands): 22 s on 16 vCPUs (AMD EPYC).", "Together these used 48 vCPU-minutes."]}}